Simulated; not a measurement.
{"formula": "BaSr3Cl8", "space_group": "I4/mmm", "property": "refractive index and optical absorption", "method": {"name": "r²SCAN+rVV10 by independent particles, moved to HSE06's gap, without excitons, local fields, phonons or spin–orbit coupling", "program": "dft", "known_error": "In our tests on 54 crystals with direct gaps over 1.2 eV, it missed the refractive index measured below the gap by 3% on average, while Abbe numbers were about a quarter too high, and absorption near the edge was often only half the measured."}, "notes": ["The onsets rest on HSE06's gap, which is too narrow in such halides, and leave out excitons, which lower a real edge and so take back part of that error. In our tests on five, that gap lay from 1.5 eV under the measured edge of absorption to 0.3 above it.", "Coordinates of k are in the reciprocal axes of the conventional cell.", "The remaining notes are on the crystal's structure and ground state.", "The gap of a halide in r²SCAN+rVV10 is typically 25 to 35% too narrow, by our tests."], "structure": {"cell": {"a": 7.039, "c": 14.068}, "sites": [["Ba", "2a", 0, 0, 0], ["Sr", "2b", 0, 0, 0.5], ["Sr", "4d", 0, 0.5, 0.25], ["Cl", "16m", 0.2443, 0.2443, 0.3724]], "relaxed_in": "r²SCAN+rVV10", "starting_structure": "a calculated one from the Alexandria database"}, "values": {"refractive_index_at_long_wavelengths": 1.7, "electronic_permittivity": 2.88, "refractive_index_at_589_nm": 1.72, "birefringence_at_long_wavelengths": 0.0, "birefringence_at_589_nm": 0.0, "abbe_number": 49, "onset_of_direct_absorption_at_1_per_μm_eV": 6.96, "onset_above_band_gap_eV": 0.35, "onset_of_direct_absorption_at_10_per_μm_eV": 7.43, "direct_absorption_at_589_nm_per_μm": 0, "efficiency_of_an_ideal_solar_cell_0.5_μm_thick_by_direct_absorption_percent": 0.0}, "ground_state": {"method": "r²SCAN+rVV10", "program": "dft", "energy_above_hull_meV_per_atom": 18, "magnetic_order": "none"}, "notes_on_the_results": {"notes": ["Every transition is moved up by 0.90 eV, which makes the least direct gap 6.61 eV, as in HSE06. That is also its band gap.", "The transition across r²SCAN+rVV10's least direct gap, at the zone-boundary point k = (0, 0, 1), is forbidden or nearly so: its Kane energy 2|p|²/m is under 0.01 eV. The first transition at that point whose mean Kane energy is 1 eV or more lies 1.24 eV higher.", "Direct absorption that is under 1 per μm, but can still matter in a thick piece, begins at the least direct gap of 6.61 eV.", "The polarisations' onsets lie close together: their spread, from where one reaches 1 per μm to where all do, is 0.01 eV.", "Up to 14 eV, the mean ε₂, smoothed by 0.1 eV, has peaks of 7.3 at 9.1 eV and 4.5 at 11.1 eV."]}, "run_times": {"this_property": ["HSE06 single point with band energies (12 atoms, 16 k-points, bands at 3 k-points): 10 s on 16 vCPUs (Intel Xeon).", "r²SCAN+rVV10 single point with independent-particle optics (12 atoms, 75 k-points, 135 bands, k·p interpolation between the k-points): 75 s on 4 vCPUs (Intel Xeon).", "r²SCAN+rVV10 single point with independent-particle optics (12 atoms, 75 k-points, 1 k-point for the optics, 59 empty bands): 40 s on 4 vCPUs (Intel Xeon).", "Together these used 10 vCPU-minutes."]}}